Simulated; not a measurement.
{"formula": "Mn2CuZn9", "space_group": "P-1", "property": "orbital make-up of the electronic states", "method": {"name": "r²SCAN, with Löwdin's projections of the states", "program": "our DFT code", "known_error": "In our tests on 61 crystals, our DFT code and VASP agreed within 0.05 eV on a centre and 1 point on a share nine times in ten, but another choice of orbitals often changes a share by 10 to 60% of itself, and typically moves a centre by 0.1 eV, or by 0.3 for an early metal's d and 0.7 for a metal's p."}, "notes": ["Our DFT code projects the states on free atoms' orbitals, made orthogonal by Löwdin's method, and our own script averages over energy, so counts and shares are approximate.", "A shell's centre is the mean energy of the middle 80% of its filled states, over all its element's atoms, and its marks are the means around their 10% and 90% points. Its count includes its share of the bonds, so a formally empty shell has one too.", "In our tests against measurement (in arXiv:1505.05245 and arXiv:2007.11150), r²SCAN put the d states of Zn and Cd 1.6 to 3.2 eV too high.", "Energies are from the Fermi level, and states are counted down to −12 eV, or −17 for Zn 3d. A shell may have gaps between its marks, so its centre is a mean and needn't be a level. Weight in a distant band can pull a mark far out, and the centre too.", "Densities of states are of both spins, and are converged to about 5%, except beside narrow peaks and in dips. Those at the Fermi level are averaged over about 0.1 eV, so beside a steep edge they take in its tail.", "The remaining notes are on the crystal's structure and ground state.", "A non-collinear magnetic order, of which none was calculated, may be lower.", "r²SCAN can give a metal moments that are too large, or that the real one lacks, and can choose the wrong order."], "caution": "Some of these results are doubtful; see the notes after them.", "values": {"filled_shells": {"Mn 3d": {"electrons_per_atom": 5.8, "centre_eV": -2.85, "lower_mark_eV": -4.5, "upper_mark_eV": -0.9}, "Cu 3d": {"electrons_per_atom": 9.8, "centre_eV": -3.4, "lower_mark_eV": -4.3, "upper_mark_eV": -2.5}, "Zn 3d": {"electrons_per_atom": 10.0, "centre_eV": -7.84, "lower_mark_eV": -8.5, "upper_mark_eV": -7.3}}, "states_at_the_fermi_level_per_eV_per_atom": 0.36, "mean_states_per_eV_per_atom_in_ranges_from_the_fermi_level": {"−1.5 to 0 eV": 0.35, "−0.3 to 0 eV": 0.37, "0 to 0.3 eV": 0.33, "0 to 1.5 eV": 0.36}, "shares_at_the_fermi_level_percent": {"Mn 3d": 37, "Cu 3d": 2, "Zn 3d": 2, "the rest": 60}, "states_at_the_fermi_level_per_eV_per_atom_of_its_element": {"Mn 3d": 0.79, "Cu 3d": 0.092, "Zn 3d": 0.009}}, "structure": {"cell": {"a": 4.647, "b": 5.975, "c": 6.058, "alpha": 84.24, "beta": 83.1, "gamma": 83.53}, "sites": [["Mn", "2i", 0.2559, 0.9145, 0.5824], ["Cu", "1a", 0, 0, 0], ["Zn", "1h", 0.5, 0.5, 0.5], ["Zn", "2i", 0.0117, 0.3229, 0.6693], ["Zn", "2i", 0.2416, 0.2496, 0.2469], ["Zn", "2i", 0.2521, 0.5892, 0.9155], ["Zn", "2i", 0.4903, 0.8374, 0.1649]], "relaxed_in": "r²SCAN", "starting_structure": "a calculated one from the Alexandria database"}, "ground_state": {"method": "r²SCAN", "program": "our DFT code", "energy_above_hull_meV_per_atom": 58, "magnetic_order": "antiferromagnetic"}, "notes_on_the_results": {"notes": ["Within 1.5 eV of the Fermi level the density of states, per eV and atom and averaged over about 0.1 eV, is highest (0.45) at the upper end of that range. Within 1.5 eV of the Fermi level it is lowest (0.29) at +0.50 eV.", "The rest of the states lies in shells that aren't named, such as most elements' outer s, or in no orbital, as between the atoms. At the Fermi level it is so large that the named shells are a poor description. Most metals' empty p shells aren't projected on, so their neighbours' counts and shares take in part of that weight."]}, "run_times": {"this_property": ["Our DFT code, r²SCAN single point with density of states (24 atoms, 144 k-points, 847-point k-mesh for the density of states, spin-polarised): 3.9 min on 16 vCPUs (AMD EPYC)."]}}